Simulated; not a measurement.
{"formula": "CsPuSbO6", "space_group": "Imma", "property": "magnetic ordering temperature, exchange couplings and magnons", "method": {"name": "r²SCAN fit to collinear orders' energies, with a classical Monte Carlo", "program": "The DFT code and UppASD 6.0.2", "known_error": "Our tests had too few crystals with such spins to give its error."}, "notes": ["The couplings are from the energies of collinear orders, with the relaxed crystal held. 14 runs were made, in cells of up to 36 atoms. The k-meshes have 32 to 72 points.", "The Curie–Weiss temperature is much rougher than an ordering temperature, and can have the wrong sign where couplings compete.", "With the same couplings, quantum spins S would have mean-field and Curie–Weiss temperatures (S + 1)/S times as large as these classical ones.", "The remaining notes are on the crystal's structure and ground state.", "A partly filled 5f shell has several states in r²SCAN, and a calculation can end in one that is up to 0.1 eV per atom above the lowest, with another gap and another ranking of the magnetic orders.", "r²SCAN puts the filled 5f levels of plutonium too high and the empty ones too low, so the real gap may be much wider than r²SCAN's, as it was by 1.5 to 2 eV in our tests of three dioxides.", "The ground state's two gaps alone don't show whether spin–orbit coupling has inverted the bands.", "With spin–orbit coupling a gap in r²SCAN is usually too narrow, unless the bands are inverted, so it needn't be nearer the real one than the gap without.", "r²SCAN can choose the wrong magnetic order, or give one to a crystal that really has none."], "caution": "Some of these results are doubtful; see the notes after them.", "values": {"neel_temperature_K": null}, "structure": {"cell": {"a": 7.283, "b": 7.791, "c": 10.726}, "sites": [["Cs", "4e", 0, 0.25, 0.6181], ["Pu", "4a", 0, 0, 0], ["Sb", "4c", 0.25, 0.25, 0.25], ["O", "4e", 0, 0.25, 0.3172], ["O", "4e", 0, 0.25, 0.9298], ["O", "16j", 0.1964, 0.066, 0.1262]], "relaxed_in": "r²SCAN", "starting_structure": "a calculated one from the Alexandria database"}, "ground_state": {"method": "r²SCAN", "program": "dft", "energy_above_hull_meV_per_atom": 40, "magnetic_order": "antiferromagnetic"}, "notes_on_the_results": {"notes": ["Because of the f moments of Pu, none of the figures below is given as a value.", "They are fitted to E = −Σ J e·e over pairs of unit vectors, so a positive J favours parallel spins. There are 6 couplings, out to 7.8 Å, which take in those of longer bonds. Of the couplings, 4 are too small to tell from none, and taken as none. The fit misses the energies by 0.28 meV per spin, where those energies span 9.0 meV per spin. So large a misfit could hide weak couplings that matter, so the results are rough. The spins are Pu 2.0 μB, by the orders' net moments. Spin–orbit coupling is left out, and the functional describes the f moments of Pu badly, so what follows may be far from the truth.", "The chief couplings in meV, each with the first atom's number of such neighbours and how their spins lie: Pu–Pu −3.72 (2 at 3.90 Å, opposed), −0.23 (4 at 6.48 Å, opposed).", "All of one atom's couplings add up to: Pu +8.35 meV. In such a sum each counts as positive where it favours this order. In the model, parallel spins lie 8.4 meV per spin above this order, with the structure held.", "In the model this order is stable against every small turn, so no spiral, canting or other order lies lower.", "In a classical Monte Carlo (UppASD) it orders at 14 K, against 32 K in mean field. The Curie–Weiss temperature is −32 K for these classical spins.", "Magnons, by UppASD's linear spin-wave theory without anisotropy: their band is 8.4 meV wide, and long waves travel at 4.7 km/s in the fastest direction and 1.5 in the slowest.", "The remaining notes are on the crystal's structure and ground state.", "The ground state's moments on plutonium are the spins alone, without the orbital moments that spin–orbit coupling brings. The real moments on plutonium, and their order, may be quite different, or they may vanish."]}, "run_times": {"this_property": ["r²SCAN single point, 13 runs (spin-polarised): from 40 s (36 atoms, 36 k-points) to 2.5 min (36 atoms, 32 k-points) on 16 vCPUs, summing to 16 min.", "r²SCAN single point (18 atoms, 72 k-points, spin-polarised): 72 s on 4 vCPUs (Intel Xeon).", "UppASD, classical Heisenberg Monte Carlo temperature scan with the model's ground state and spin waves (2 spins and 6 couplings per cell, supercells of some thousands of spins): 16 s on 16 vCPUs (AMD EPYC).", "Together these used 4.3 vCPU-hours."]}}